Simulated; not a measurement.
{"formula": "Na2Pd(OH)6", "space_group": "P-3", "property": "relaxed structure and formation energy", "method": {"name": "r²SCAN+rVV10", "program": "dft", "known_error": "On layered crystals in our tests, it missed measured formation enthalpies by 0.08 eV per atom and volumes by 1.9% on average. Its competing phases and elements may have used any of our builds. Put on one zero, their energies agreed within 0.13 meV per atom in nine of ten, but about one magnetic run in fifty ended in another state."}, "notes": ["A learned potential took the relaxation's first steps, and DFT finished it. No distortion of lower symmetry was looked for, except any that an order of spins or orbitals brings, so the crystal may be unstable against one.", "The hull is built from a list of measured and predicted phases of these elements, in the same method. Most of those were relaxed by a learned potential and then loosely by DFT, which in a few left the potential's cell as it was.", "In our tests the cohesive energies of 22 transition metals missed by 0.4 eV per atom on average, and a compound carries its elements' errors in proportion.", "The formation energy leaves out zero-point energy, which matters with so much hydrogen.", "Our list of phases has no other structure of this formula, so none was compared.", "In our tests on compounds of Rh, Ir, Pd, Pt or Au with oxygen or a halogen, the gap in r²SCAN+rVV10 was typically 30 to 50% narrower than HSE06's, which may itself be too wide."], "structure": {"cell": {"a": 5.73, "c": 4.56}, "sites": [["Na", "2d", "1/3", "2/3", 0.0586], ["Pd", "1a", 0, 0, 0], ["O", "6g", 0.0236, 0.3014, 0.7544], ["H", "6g", 0.1522, 0.3289, 0.5991]], "relaxed_in": "r²SCAN+rVV10", "before_relaxation": {"source": "a calculated one, made by putting other elements into a structure from the Materials Project or the Crystallography Open Database and relaxing it with the learned potential PET-OMat", "space_group": "P-3", "cell": {"a": 5.905, "c": 4.605}, "sites": [["Na", "2d", "1/3", "2/3", 0.0603], ["Pd", "1a", 0, 0, 0], ["O", "6g", 0.0225, 0.2966, 0.7552], ["H", "6g", 0.1453, 0.3206, 0.5968]]}}, "values": {"formation_energy_eV_per_atom": -1.19, "energy_above_hull_meV_per_atom": 0, "cohesive_energy_eV_per_atom": 3.71, "band_gap_eV": 2.44, "gap_is_direct": false, "least_direct_gap_eV": 2.48, "density_g_per_cm3": 3.26, "volume_Å3_per_atom": 8.64, "magnetic_order": "none", "dimensions_of_bonding": 2, "is_polar": false, "nearest_neighbours_Å": {"O–H": 0.98, "Pd–O": 2.01, "Na–O": 2.31}, "neighbours": {"Na": "6 O (3 at 2.31 and 3 at 2.40 Å) [NaO₆ octahedron, angles 73 to 107°]", "Pd": "6 O at 2.01 Å [PdO₆ octahedron]", "O": "1 H at 0.98 Å, 1 Pd at 2.01 Å and 2 Na at 2.31 and 2.40 Å", "H": "1 O at 0.98 Å, facing 1 O at 1.91 Å (O–H···O 161°)"}, "shortest_distances_of_other_pairs_Å": {"Na–Pd": 3.32, "Na–Na": 3.35}, "lowest_mixture_of_other_formulas": [{"formula": "Na2(OH)2·7H2O", "space_group": "P2_1/c", "share_of_atoms": 0.675, "formation_energy_eV_per_atom": -1.181, "structure_is_from": "the Materials Project"}, {"formula": "Na2PdO3", "space_group": "Fddd", "share_of_atoms": 0.22, "formation_energy_eV_per_atom": -1.293, "structure_is_by_analogy": true}, {"formula": "NaPd3O6", "space_group": "P2/m", "share_of_atoms": 0.1, "formation_energy_eV_per_atom": -0.794, "structure_is_from": "our own calculations"}, {"formula": "O2", "space_group": "C2/m", "share_of_atoms": 0.005, "formation_energy_eV_per_atom": -0.068, "structure_is_from": "the Materials Project"}], "energy_above_that_mixture_meV_per_atom": -29}, "measured": ["Measured on Na2Pd(OH)6 (P-31m): density 3.07 g/cm³ (single crystal, X-ray density)."], "notes_on_the_results": {"notes": ["Through its 6 O, Na shares edges with 3 Na and 3 Pd. Through its 6 O, Pd shares edges with 6 Na.", "The strongest bonds, judged by their lengths, form layers, and the shortest contact between those is H–H at 1.87 Å. Between atoms other than H it is O–O at 2.85 Å.", "The formation energy is relative to bcc Na, fcc Pd (ferromagnetic in r²SCAN+rVV10, unlike the real metal; the moments lower that metal by about 10 meV per Pd atom), O₂ molecules and H₂ molecules.", "The relaxed crystal is itself among the listed phases, one from OQMD.", "No moments survive from a start with parallel spins.", "The band gap is indirect, from a point near k = (0.65, −0.32, 0.47) to L. The least direct gap lies at L. Here k is in the reciprocal axes of the conventional cell."]}, "run_times": {"relaxation_and_ground_state": ["The learned potential PET-MAD, first guess at the structure, which DFT may not use (15 atoms): 13 s on 4 vCPUs (AMD EPYC).", "r²SCAN+rVV10 single point (15 atoms, 80 k-points, spin-polarised): 9 s on 4 vCPUs (AMD EPYC).", "r²SCAN+rVV10 relaxation, 2 runs (15 atoms): 7 s (80 k-points, 9 steps) and 7 s (324 k-points, 2 steps) on 16 vCPUs (AMD EPYC).", "r²SCAN+rVV10 single point with band energies (15 atoms, 80 k-points, bands at 106 k-points): 8 s on 16 vCPUs (AMD EPYC).", "r²SCAN+rVV10 single point with band energies, 2 runs (15 atoms, 80 k-points): 6 s (bands at 54 k-points) and 8 s (bands at 21 k-points) on 4 vCPUs (AMD EPYC).", "Together these used 8.3 vCPU-minutes."]}}